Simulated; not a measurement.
{"formula": "Gd2Cr2C3", "space_group": "C2/m", "property": "Bader charges", "method": {"name": "r²SCAN, with Bader's analysis of the density", "program": "our DFT code", "known_error": "In our tests on over 100 crystals, our DFT code's and VASP's mean charges of an element differed by 0.01 e in the median, and by about 0.3 e at most, in perchlorates, where our DFT code's match a calculation with all the electrons."}, "notes": ["A Bader charge is not an oxidation state: in a salt it's usually smaller, and in an alloy it also counts how the atoms share the space.", "Our own script averages the atoms' charges, and gives any maximum of the density on a bond between two like atoms of a non-metal or metalloid to those atoms.", "Electrons between the atoms, as in an electride, count as an atom's unless the density has a maximum there.", "The remaining notes are on the crystal's structure and ground state.", "r²SCAN puts the magnetic metals Cr, Fe and Co too low in energy beside many of their compounds, so one that has been made can seem unstable, most of all where that element is among its competing phases.", "r²SCAN can give a metal moments that are too large, or that the real one lacks, and can choose the wrong order."], "caution": "The crystal's structure or ground state is in some doubt; see the notes after the results.", "values": {"mean_charges_e": {"Gd": 1.57, "Cr": 0.99, "C": -1.71}, "mean_basin_volumes_Å3": {"Gd": 16.8, "Cr": 10.7, "C": 13.8}}, "structure": {"cell": {"a": 10.396, "b": 3.428, "c": 5.611, "beta": 105.18}, "sites": [["Gd", "4i", 0.3963, 0, 0.6807], ["Cr", "4i", 0.1575, 0, 0.8943], ["C", "2a", 0, 0, 0], ["C", "4i", 0.2899, 0, 0.2236]], "relaxed_in": "r²SCAN", "starting_structure": "a calculated one from the Materials Project"}, "ground_state": {"method": "r²SCAN", "program": "our DFT code", "energy_above_hull_meV_per_atom": 10, "magnetic_order": "antiferromagnetic", "kind_of_order_is_decided_in_this_method": false}, "notes_on_the_results": {"notes": ["The remaining notes are on the crystal's structure and ground state.", "The magnetic order is undecided, since the lowest states are too close to rank with confidence."]}, "run_times": {"this_property": ["Our DFT code, r²SCAN single point with Bader charges (14 atoms, 486 k-points, spin-polarised): 1.7 min on 16 vCPUs (AMD EPYC)."]}}